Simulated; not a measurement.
{"material": "Zn(0001) on Ta₂C(01−12) (anti-CdI₂ structure)", "family": "metal films on conducting carbides and nitrides", "design": {"metal": "Zn(0001)", "substrate": "Ta2C(01-12)"}, "interface": "Zn(0001) on Ta₂C(01−12) (anti-CdI₂ structure)", "metal_structure": "hcp", "model": "A clean film on a clean face, at 0 K. It is strained to a common cell with at least six of its atoms to a layer, and never to a smaller one or a multiple of that, even where the two lattices match, so it usually meets the face at many different sites. The work of adhesion is the work to part them, or twice the metal's surface energy if that is less. The contact angle follows from it by the Young–Dupré equation.", "method": "r²SCAN+rVV10 with PAW at 450 eV, in the DFT code. The learned potential PET-MAD searched for the face's reconstruction and the film's placing, and DFT relaxed the lowest that it found, with the ceramic's lower half held and the film's outer layers rigid. There is no dipole correction. Each material's crystal and surface energy, and an insulator's band edges, were calculated once beforehand, and aren't among this design's timed runs.", "check_against_measurements": {"summary": "The work of adhesion was compared with published wetting, mostly read at second hand (Samsonov 1980, Xiao 1996, Nicholas 1998, Frage 2002, and others). Nearly all is of liquid drops, whose works were divided by 0.78, the median ratio of the liquids' measured tensions to the calculated surface energies. Only six pairs on these crystals were scored, too few for a verdict. Changes between Ag, Cu, Co and Ni on TiN were 0.89 J/m² off, against 1.68 for predicting none. The one change of substrate was 2.7 J/m² off, against a single doubtful angle for Co on ZrN, so the least change is supported only for a change of metal. On TiN and TiC, Ag, Cu, Co and Sn came out 0.5 to 1.2 J/m² too high. Pairs that reacted in the laboratory or were disputed were left out, though some are allowed here, such as Co on TiC. The angle was not scored, and the height is unchecked. Those six are all on the rock salt structure. Two that were found later, Cu on Mo₂C and Ag on Ti₂SnC, were missed by 0.1 and 0.2 J/m². The second was calculated to wet fully, so its value is just twice silver's surface energy. The other structures are unchecked, as are films of Sb, Bi and compounds.", "properties": {"work of adhesion": {"bar": "missed, with an error in a change of 1.30 J/m² where at most 0.45 was allowed, on 4 independent changes where 8 were needed", "least_change_taken_as_resolved": "1.5 J/m²"}}}, "caution": "Some of these results are doubtful; see the notes after them.", "work_of_adhesion_J_per_m2": 1.15, "work_to_part_J_per_m2": 3.03, "work_to_part_before_sides_relax_J_per_m2": 4.41, "work_to_part_by_PET_MAD_J_per_m2": 2.85, "contact_angle_degrees": 0, "metal_surface_energy_J_per_m2": 0.58, "ceramic_surface_energy_mean_of_both_faces_J_per_m2": 3.46, "first_layer_above_highest_ceramic_atom_angstrom": 1.76, "first_layer_to_nearest_ceramic_atom": {"Zn–Ta": {"least_angstrom": 2.56, "mean_angstrom": 2.81}, "Zn–C": {"least_angstrom": 2.16, "mean_angstrom": 3.22}}, "in_the_top_angstrom_of_a_cell_of_the_bare_face": "2 Ta and 1 C", "area_angstrom2": 90.5, "film_principal_strains": [0.0488, -0.0301], "angle_as_laid_between_film_shortest_in_plane_bond_and_face_shortest_repeat_degrees": 10.3, "k_mesh": [3, 2, 1], "crystals": ["Ta₂C is indexed in P-3m1, with a = 3.103 Å, c = 4.933 Å, as DFT relaxed it. It started from the Crystallography Open Database's entry 8101059, which PET-MAD relaxed first."], "structure_relaxed_by_PET_MAD": {"cell_angstrom": [[3.103, 7.295, 0.0], [-9.308, 7.295, 0.0], [0.0, 0.0, 28.004]], "elements": ["Ta", "Ta", "Ta", "Ta", "C", "C", "C", "C", "Ta", "Ta", "Ta", "Ta", "Ta", "Ta", "Ta", "Ta", "C", "C", "C", "C", "Ta", "Ta", "Ta", "Ta", "Ta", "Ta", "Ta", "Ta", "C", "C", "C", "C", "Ta", "Ta", "Ta", "Ta", "Ta", "Ta", "Ta", "Ta", "C", "C", "C", "C", "Ta", "Ta", "Ta", "Ta", "Ta", "Ta", "Ta", "Ta", "C", "C", "C", "C", "Ta", "Ta", "Ta", "Ta", "Zn", "Zn", "Zn", "Zn", "Zn", "Zn", "Zn", "Zn", "Zn", "Zn", "Zn", "Zn", "Zn", "Zn", "Zn", "Zn", "Zn", "Zn", "Zn", "Zn", "Zn", "Zn", "Zn", "Zn", "Zn", "Zn", "Zn", "Zn", "Zn", "Zn", "Zn", "Zn", "Zn", "Zn", "Zn", "Zn", "Zn", "Zn", "Zn", "Zn", "Zn", "Zn", "Zn", "Zn", "Zn", "Zn", "Zn", "Zn", "Zn", "Zn", "Zn", "Zn", "Zn", "Zn", "Zn", "Zn", "Zn", "Zn", "Zn", "Zn"], "positions_angstrom": [[-4.653, 12.717, 5.5], [-4.653, 5.422, 5.5], [1.553, 5.422, 5.5], [-1.55, 5.422, 5.5], [-6.204, 11.224, 5.597], [-3.102, 11.224, 5.597], [0.001, 3.929, 5.597], [-3.102, 3.929, 5.597], [-4.653, 9.789, 6.101], [-1.55, 9.789, 6.101], [-7.756, 9.789, 6.101], [-1.55, 2.494, 6.101], [-6.205, 7.457, 7.158], [-3.102, 7.457, 7.158], [0.001, 0.162, 7.158], [0.001, 7.457, 7.158], [-4.653, 13.24, 7.527], [-4.653, 5.945, 7.527], [1.552, 5.945, 7.527], [-1.551, 5.945, 7.527], [-6.205, 11.744, 7.847], [-3.102, 11.744, 7.847], [0.001, 4.449, 7.847], [-3.102, 4.449, 7.847], [-4.654, 9.426, 8.99], [-1.551, 9.426, 8.99], [-7.757, 9.426, 8.99], [-1.551, 2.131, 8.99], [-6.206, 7.919, 9.308], [-3.103, 7.919, 9.308], [0.0, 0.624, 9.308], [0.0, 7.919, 9.308], [-7.756, 6.412, 9.651], [-4.656, 6.41, 9.66], [1.552, 6.41, 9.656], [-1.553, 6.409, 9.656], [-6.212, 11.403, 10.822], [-3.107, 11.409, 10.83], [0.001, 4.123, 10.824], [-3.105, 4.128, 10.836], [-4.655, 9.92, 11.182], [-1.555, 9.924, 11.158], [-7.756, 9.916, 11.157], [-1.551, 2.629, 11.144], [-6.202, 8.398, 11.439], [-3.105, 8.399, 11.424], [-0.001, 1.105, 11.417], [-0.002, 8.404, 11.398], [-4.668, 13.378, 12.627], [-4.67, 6.102, 12.778], [1.544, 6.111, 12.74], [-1.557, 6.091, 12.721], [-6.217, 11.92, 12.95], [-3.116, 11.924, 12.987], [-0.006, 4.621, 12.96], [-3.101, 4.623, 12.991], [-4.662, 10.44, 13.309], [-1.558, 10.448, 13.264], [-7.768, 10.422, 13.28], [-1.548, 3.095, 13.261], [-0.06, 8.106, 13.967], [-2.733, 4.861, 15.092], [-3.392, 2.464, 15.757], [-1.473, 6.998, 15.724], [-4.434, 6.727, 15.648], [-6.631, 5.404, 15.122], [-3.096, 8.147, 14.05], [-6.265, 8.051, 14.13], [-9.159, 8.056, 14.052], [-2.939, 10.122, 15.657], [-6.886, 9.967, 15.752], [-9.846, 9.776, 15.75], [-6.195, 12.408, 15.034], [-9.222, 12.209, 15.09], [-7.774, 14.382, 15.652], [-2.156, 2.916, 17.929], [-1.089, 5.281, 17.66], [-4.108, 4.592, 17.216], [-0.018, 7.747, 17.734], [-3.001, 7.095, 17.87], [-5.648, 6.554, 17.896], [-1.883, 9.499, 17.936], [-4.752, 8.969, 16.995], [-7.206, 8.528, 17.864], [-3.581, 11.415, 17.798], [-6.1, 11.018, 17.921], [-8.744, 10.631, 17.843], [-8.197, 6.169, 17.163], [-7.695, 13.008, 17.828], [-9.752, 8.148, 17.785], [-0.395, 9.09, 20.134], [-2.464, 4.227, 20.134], [-5.153, 3.74, 20.134], [-1.43, 6.658, 20.134], [-4.119, 6.172, 20.134], [-6.808, 5.686, 20.134], [-3.084, 8.604, 20.134], [-5.774, 8.117, 20.134], [-8.463, 7.631, 20.134], [-4.739, 10.549, 20.134], [-7.428, 10.063, 20.134], [-10.118, 9.576, 20.134], [-6.394, 12.494, 20.134], [-9.083, 12.008, 20.134], [-8.049, 14.44, 20.134], [-2.257, 2.768, 22.504], [-1.223, 5.199, 22.504], [-3.912, 4.713, 22.504], [-0.189, 7.631, 22.504], [-2.878, 7.145, 22.504], [-5.567, 6.658, 22.504], [-1.843, 9.576, 22.504], [-4.532, 9.09, 22.504], [-7.222, 8.604, 22.504], [-3.498, 11.522, 22.504], [-6.187, 11.035, 22.504], [-8.876, 10.549, 22.504], [-8.256, 6.172, 22.504], [-7.842, 12.98, 22.504], [-9.911, 8.117, 22.504]]}, "structure_relaxed_by_DFT": {"cell_angstrom": [[3.103, 7.295, 0.0], [-9.308, 7.295, 0.0], [0.0, 0.0, 28.004]], "elements": ["Ta", "Ta", "Ta", "Ta", "C", "C", "C", "C", "Ta", "Ta", "Ta", "Ta", "Ta", "Ta", "Ta", "Ta", "C", "C", "C", "C", "Ta", "Ta", "Ta", "Ta", "Ta", "Ta", "Ta", "Ta", "C", "C", "C", "C", "Ta", "Ta", "Ta", "Ta", "Ta", "Ta", "Ta", "Ta", "C", "C", "C", "C", "Ta", "Ta", "Ta", "Ta", "Ta", "Ta", "Ta", "Ta", "C", "C", "C", "C", "Ta", "Ta", "Ta", "Ta", "Zn", "Zn", "Zn", "Zn", "Zn", "Zn", "Zn", "Zn", "Zn", "Zn", "Zn", "Zn", "Zn", "Zn", "Zn", "Zn", "Zn", "Zn", "Zn", "Zn", "Zn", "Zn", "Zn", "Zn", "Zn", "Zn", "Zn", "Zn", "Zn", "Zn", "Zn", "Zn", "Zn", "Zn", "Zn", "Zn", "Zn", "Zn", "Zn", "Zn", "Zn", "Zn", "Zn", "Zn", "Zn", "Zn", "Zn", "Zn", "Zn", "Zn", "Zn", "Zn", "Zn", "Zn", "Zn", "Zn", "Zn", "Zn", "Zn", "Zn"], "positions_angstrom": [[-4.653, 12.717, 5.5], [-4.653, 5.422, 5.5], [1.553, 5.422, 5.5], [-1.55, 5.422, 5.5], [-6.204, 11.224, 5.597], [-3.102, 11.224, 5.597], [0.001, 3.929, 5.597], [-3.102, 3.929, 5.597], [-4.653, 9.789, 6.101], [-1.55, 9.789, 6.101], [-7.756, 9.789, 6.101], [-1.55, 2.494, 6.101], [-6.205, 7.457, 7.158], [-3.102, 7.457, 7.158], [0.001, 0.162, 7.158], [0.001, 7.457, 7.158], [-4.653, 13.24, 7.527], [-4.653, 5.945, 7.527], [1.552, 5.945, 7.527], [-1.551, 5.945, 7.527], [-6.205, 11.744, 7.847], [-3.102, 11.744, 7.847], [0.001, 4.449, 7.847], [-3.102, 4.449, 7.847], [-4.654, 9.426, 8.99], [-1.551, 9.426, 8.99], [-7.757, 9.426, 8.99], [-1.551, 2.131, 8.99], [-6.206, 7.919, 9.308], [-3.103, 7.919, 9.308], [0.0, 0.624, 9.308], [0.0, 7.919, 9.308], [-7.756, 6.408, 9.612], [-4.655, 6.407, 9.629], [1.552, 6.403, 9.621], [-1.553, 6.404, 9.623], [-6.226, 11.398, 10.794], [-3.119, 11.408, 10.799], [-0.012, 4.109, 10.798], [-3.121, 4.115, 10.803], [-4.666, 9.91, 11.168], [-1.57, 9.912, 11.132], [-7.766, 9.903, 11.135], [-1.564, 2.614, 11.114], [-6.211, 8.374, 11.418], [-3.114, 8.379, 11.406], [-0.004, 1.082, 11.398], [-0.007, 8.382, 11.376], [-4.688, 13.353, 12.593], [-4.692, 6.092, 12.732], [1.524, 6.098, 12.679], [-1.578, 6.052, 12.662], [-6.246, 11.9, 12.907], [-3.132, 11.905, 12.951], [-0.019, 4.594, 12.92], [-3.125, 4.591, 12.952], [-4.685, 10.431, 13.292], [-1.58, 10.432, 13.225], [-7.789, 10.402, 13.246], [-1.577, 3.055, 13.217], [-0.164, 8.086, 13.91], [-2.795, 4.785, 15.08], [-3.418, 2.437, 15.708], [-1.442, 6.89, 15.618], [-4.416, 6.676, 15.577], [-6.65, 5.395, 15.102], [-3.089, 8.114, 14.024], [-6.319, 8.012, 14.112], [-9.116, 7.978, 14.041], [-2.939, 10.108, 15.584], [-6.85, 9.97, 15.687], [-9.786, 9.726, 15.645], [-6.222, 12.458, 15.023], [-9.206, 12.146, 15.091], [-7.874, 14.474, 15.554], [-2.057, 2.879, 17.821], [-1.091, 5.303, 17.641], [-3.806, 4.725, 17.503], [-0.058, 7.781, 17.646], [-2.897, 7.281, 17.74], [-5.581, 6.612, 17.792], [-1.799, 9.643, 17.849], [-4.73, 8.989, 16.949], [-7.159, 8.564, 17.794], [-3.47, 11.498, 17.637], [-6.034, 11.078, 17.791], [-8.7, 10.666, 17.722], [-8.171, 6.168, 17.323], [-7.688, 13.04, 17.693], [-9.716, 8.161, 17.683], [-0.312, 9.172, 20.012], [-2.38, 4.309, 20.012], [-5.069, 3.823, 20.012], [-1.346, 6.741, 20.012], [-4.035, 6.255, 20.012], [-6.724, 5.768, 20.012], [-3.001, 8.686, 20.012], [-5.69, 8.2, 20.012], [-8.379, 7.714, 20.012], [-4.656, 10.632, 20.012], [-7.345, 10.145, 20.012], [-10.034, 9.659, 20.012], [-6.31, 12.577, 20.012], [-9.0, 12.09, 20.012], [-7.965, 14.522, 20.012], [-2.173, 2.85, 22.382], [-1.139, 5.282, 22.382], [-3.828, 4.796, 22.382], [-0.105, 7.714, 22.382], [-2.794, 7.227, 22.382], [-5.483, 6.741, 22.382], [-1.76, 9.659, 22.382], [-4.449, 9.172, 22.382], [-7.138, 8.686, 22.382], [-3.414, 11.604, 22.382], [-6.104, 11.118, 22.382], [-8.793, 10.631, 22.382], [-8.172, 6.255, 22.382], [-7.758, 13.063, 22.382], [-9.827, 8.2, 22.382]]}, "work_of_adhesion_is_capped": "The calculated work to part is larger than the metal's own work of cohesion, so the work of adhesion is the latter. The work to part is the interface's, and a margin of under about 0.1 J/m² doesn't settle which would break first.", "notes_on_the_results": {"warnings": ["The first layer's atoms have moved sideways against one another by 0.9 Å in rms, so that layer has turned or rearranged under the rest of the film, and the results are for that structure. In PET-MAD this placing takes 2.85 J/m² to part, against a median of 2.81 for all 16.", "Relaxed from where they part, the two sides would give 3.43 J/m². The work to part is less, since a side lies lower when it's relaxed as it was first made.", "In every placing that PET-MAD tried, some atom left its layer, so this interface is not abrupt."]}, "run_times": ["search of a film's placings with PET-MAD (120 atoms): 171 s on 16 vCPUs (AMD EPYC).", "r²SCAN+rVV10 relaxation of a slab, 6 runs (60 to 120 atoms): 22 to 882 s each on 16 vCPUs (AMD EPYC, Intel Xeon)."]}